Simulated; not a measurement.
{"formula": "Ca3Ag9Ga2", "space_group": "Immm", "property": "relaxed structure and formation energy", "method": {"name": "r²SCAN", "program": "dft", "known_error": "On alloys and other crystals with few anions or none in our tests, it missed measured formation enthalpies by 0.05 eV per atom and volumes by 1.5% on average. Its competing phases and elements may have used any of our builds. Put on one zero, their energies agreed within 0.13 meV per atom in nine of ten, but about one magnetic run in fifty ended in another state."}, "notes": ["A learned potential took the relaxation's first steps, and DFT finished it. No distortion of lower symmetry was looked for, except any that an order of spins or orbitals brings, so the crystal may be unstable against one.", "The hull is built from a list of measured and predicted phases of these elements, in the same method. Most of those were relaxed by a learned potential and then loosely by DFT, which in a few left the potential's cell as it was.", "In our tests the cohesive energies of 22 transition metals missed by 0.4 eV per atom on average, and a compound carries its elements' errors in proportion.", "The states at the Fermi level are averaged over about 0.1 eV.", "A label such as Ca1 counts that element's sites, in the structure's order.", "The formation energy is relative to fcc Ca, fcc Ag and α-Ga.", "Our list of phases has no other structure of this formula, so none was compared."], "values": {"formation_energy_eV_per_atom": -0.2, "energy_above_hull_meV_per_atom": 70, "cohesive_energy_eV_per_atom": 2.9, "band_gap_eV": 0.0, "states_at_fermi_level_per_eV_per_atom": 0.35, "unenhanced_sommerfeld_coefficient_mJ_per_K2_per_mol_of_atoms": 0.83, "density_g_per_cm3": 6.95, "volume_Å3_per_atom": 21.01, "magnetic_order": "none", "dimensions_of_bonding": 3, "is_polar": false, "nearest_neighbours_Å": {"Ag–Ga": 2.69, "Ag–Ag": 2.73, "Ca–Ag": 3.19}, "neighbours": {"Ca1": "12 Ag (4 at 3.20 and 8 at 3.46 Å) and 4 Ga at 3.66 Å", "Ca2": "14 Ag at 3.19 to 3.71 Å and 2 Ga at 3.26 Å", "Ag1": "4 Ag at 2.73 Å, 4 Ga at 3.12 Å and 4 Ca at 3.34 Å", "Ag2": "5 Ag at 2.73 to 3.13 Å, 2 Ga at 2.75 Å and 4 Ca (1 at 3.20, 2 at 3.30 and 1 at 3.71 Å)", "Ag3": "1 Ga at 2.69 Å, 4 Ag (3 at 2.75 and 1 at 2.82 Å) and 5 Ca (2 at 3.19, 2 at 3.46 and 1 at 3.66 Å)", "Ga": "8 Ag (2 at 2.69, 4 at 2.75 and 2 at 3.12 Å) and 4 Ca (2 at 3.26 and 2 at 3.66 Å)"}, "lowest_mixture_of_other_formulas": [{"formula": "Ca2Ag7", "space_group": "Cmcm", "share_of_atoms": 0.643, "formation_energy_eV_per_atom": -0.218, "structure_is_from": "the Materials Project"}, {"formula": "CaGa2", "space_group": "P6_3/mmc", "share_of_atoms": 0.214, "formation_energy_eV_per_atom": -0.601, "structure_is_from": "the Materials Project"}, {"formula": "Ag", "share_of_atoms": 0.143}], "energy_above_that_mixture_meV_per_atom": 70}, "structure": {"cell": {"a": 4.527, "b": 10.046, "c": 12.936}, "sites": [["Ca", "2a", 0, 0, 0], ["Ca", "4i", 0, 0, 0.3096], ["Ag", "2d", 0.5, 0, 0.5], ["Ag", "8l", 0, 0.2778, 0.1209], ["Ag", "8l", 0, 0.3634, 0.3282], ["Ga", "4h", 0, 0.2132, 0.5]], "relaxed_in": "r²SCAN", "before_relaxation": {"source": "a calculated one from the Alexandria database", "space_group": "Immm", "cell": {"a": 4.542, "b": 10.289, "c": 12.99}, "sites": [["Ca", "2a", 0, 0, 0], ["Ca", "4i", 0, 0, 0.3073], ["Ag", "2d", 0.5, 0, 0.5], ["Ag", "8l", 0, 0.2805, 0.1239], ["Ag", "8l", 0, 0.3666, 0.3332], ["Ga", "4h", 0, 0.2061, 0.5]]}}, "notes_on_the_results": {"notes": ["No lower state came from starting with parallel spins."]}, "run_times": {"relaxation_and_ground_state": ["The learned potential PET-MAD, first guess at the structure, which DFT may not use (14 atoms): 11 s on 4 vCPUs (AMD EPYC).", "r²SCAN single point, 2 runs (14 atoms): 30 s (135 k-points, light settings) and 40 s (45 k-points, spin-polarised) on 4 vCPUs (Intel Xeon).", "r²SCAN single point, 3 runs (14 atoms): from 9 s to 19 s (both of those: 135 k-points, spin-polarised, light settings) on 16 vCPUs (Intel Xeon), summing to 45 s.", "r²SCAN relaxation (14 atoms, 135 k-points, 4 steps): 9 s on 16 vCPUs (Intel Xeon).", "r²SCAN single point with band energies (14 atoms, 160 k-points, bands at 148 k-points): 24 s on 16 vCPUs (Intel Xeon).", "Together these used 26 vCPU-minutes."]}}